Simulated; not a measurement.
{"formula": "La8CoNi2Rh", "space_group": "P2/m", "property": "electric field gradients and quadrupole couplings", "method": {"name": "r²SCAN", "program": "our DFT code", "known_error": "These runs use our DFT code's usual PAW data, as the ground state did."}, "notes": ["The gradients are for atoms at rest. Vzz is the tensor's principal value of largest size. A coupling is the size of eQVzz/h, for the isotope's tabulated quadrupole moment Q (Stone, IAEA, INDC(NDS)-0833, 2021). A site's number counts its element's sites in the structure's order.", "The gradients are those of the magnetic state, whose order, uneven filling of the orbitals or slight distortion can give a site a gradient or an asymmetry that the structure's symmetry forbids. Where it makes a site's atoms differ, the largest is given. An NQR line leaves out the hyperfine field of that order, which would split it.", "The remaining notes are on the crystal's structure and ground state.", "r²SCAN puts the magnetic metals Cr, Fe and Co too low in energy beside many of their compounds, so one that has been made can seem unstable, most of all where that element is among its competing phases."], "caution": "Some of these results are doubtful; see the notes after them.", "values": {"sites": {"La1": {"Vzz_1e21_V_per_m2": 5.99, "asymmetry": 0.6, "isotope": "139La", "quadrupole_coupling_size_MHz": 29.9, "highest_NQR_line_MHz": 6.16}, "La2": {"Vzz_1e21_V_per_m2": -5.41, "asymmetry": 0.77, "isotope": "139La", "quadrupole_coupling_size_MHz": 27.0, "highest_NQR_line_MHz": 5.41}, "La3": {"Vzz_1e21_V_per_m2": 6.1, "asymmetry": 0.55, "isotope": "139La", "quadrupole_coupling_size_MHz": 30.4, "highest_NQR_line_MHz": 6.3}, "Co": {"Vzz_1e21_V_per_m2": -6.13, "asymmetry": 0.83, "Vzz_axis": "towards a neighbouring La", "isotope": "59Co", "quadrupole_coupling_size_MHz": 62.2, "highest_NQR_line_MHz": 12.3}, "Ni": {"Vzz_1e21_V_per_m2": -8.01, "asymmetry": 0.62, "isotope": "61Ni", "quadrupole_coupling_size_MHz": 31.4, "highest_NQR_line_MHz": 16.7}, "Rh": {"Vzz_1e21_V_per_m2": 10.9, "asymmetry": 0.8}}}, "structure": {"cell": {"a": 6.408, "b": 8.459, "c": 6.814, "beta": 91.82}, "sites": [["La", "2m", 0.3724, 0, 0.2624], ["La", "2n", 0.3846, 0.5, 0.2603], ["La", "4o", 0.1294, 0.2397, 0.7729], ["Co", "1a", 0, 0, 0], ["Ni", "2l", 0.5, 0.2508, 0.5], ["Rh", "1b", 0, 0.5, 0]], "relaxed_in": "r²SCAN", "starting_structure": "a calculated one from the Alexandria database"}, "ground_state": {"method": "r²SCAN", "program": "our DFT code", "energy_above_hull_meV_per_atom": 70, "magnetic_order": "ferromagnetic", "kind_of_order_is_decided_in_this_method": false}, "notes_on_the_results": {"notes": ["By Löwdin's projections in our DFT code, Co's d orbitals hold 7.98 electrons, and dxy + dx²−y² − (dxz + dyz)/2 − dz² is +0.06, with z along the axis of Vzz. These counts move charge from anions to cations, so they compare only between sites with like neighbours, and to about 0.03 electron. A positive imbalance makes Vzz more positive, but uneven p orbitals, which aren't counted, often outweigh it.", "The gradient at Ni is less sure than the known error says. In our repeats of gradients over 0.3 × 10²¹ V/m² that passed our other checks, our DFT code's and VASP's sizes differed by over a quarter at 17 of 48 sites of Ni, against 4% of the sites of most other elements.", "At La1, La2, La3, Ni and Rh, a coarser mesh of k-points may change the gradient by up to a quarter, or by 0.04 × 10²¹ V/m² where it is small.", "Where the asymmetry is near 1, Vzz's sign and axis say little.", "The remaining notes are on the crystal's structure and ground state.", "The magnetic order is undecided, since no order with opposed spins was tried. DFT often gives a metal weak moments that the real one lacks, so this one's may not be real."]}, "run_times": {"this_property": ["Our DFT code, r²SCAN single point with electric field gradients (12 atoms, 500 k-points, spin-polarised): 9.4 min on 16 vCPUs (Intel Xeon).", "Our DFT code, r²SCAN single point with electric field gradients on a coarser k-mesh as a check (12 atoms, 240 k-points, spin-polarised): 5.0 min on 16 vCPUs (Intel Xeon).", "Our DFT code, r²SCAN single point, 2 runs (12 atoms, 240 k-points, spin-polarised): 2.2 to 3.5 min each on 16 vCPUs (AMD EPYC).", "Together these used 5.3 vCPU-hours."]}}